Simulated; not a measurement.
{"series": "Responses to fields and strains: HfO2, in a cell of 32 formula units, as a film at -2% strain", "what_changes": "the film's plane", "about": "These values are gathered from the members' own records, and the series may have further members that aren't given here. A pair of members is compared in the methods that have both. The methods disagree on it if two put it in opposite orders, each by more than any stated margin, and it's otherwise too close to tell if one is within that margin. Signs are counted likewise. A percentage is null where the mean size is within the margin. Agreement between methods doesn't show that they're right.", "quantities": [{"quantity": "the polar phase's static permittivity normal to the film", "methods_and_checks": ["DFT, for one domain at 0 K, from structures that the learned potential PET-MAD proposed. Each functional has its own relaxations. Against measurements, the static permittivity of stress-free cells in r²SCAN+rVV10 had errors of −31 to +145% (8 values) in HfO2 and its alloys and −11 to +27% (6 values) in ZrO2 and its alloys."], "members": [{"member": "(001)", "r²SCAN+rVV10": 20.4, "r²SCAN": 20.9, "PBEsol": 21.3, "LDA": 20.2}, {"member": "(111)", "r²SCAN+rVV10": 21.3, "r²SCAN": 21.9, "PBEsol": 22.6, "LDA": 21.4}, {"member": "(011)", "r²SCAN+rVV10": 21.7, "r²SCAN": 22.3, "PBEsol": 23.0, "LDA": 21.8}, {"member": "(101)", "r²SCAN+rVV10": 20.7, "r²SCAN": 21.4, "PBEsol": 21.8, "LDA": 20.5}], "agreement": {"margin": 0.2, "all methods": {"on_each_member's_sign": {"agree": 4, "disagree": 0}, "on_each_pair's_order": {"agree": 6, "disagree": 0}}, "r²SCAN against r²SCAN+rVV10": {"on_each_member's_sign": {"agree": 4, "disagree": 0}, "on_each_pair's_order": {"agree": 6, "disagree": 0}, "mean_difference": 0.6, "mean_absolute_difference_as_percent_of_the_mean_size": 2.9, "mean_absolute_difference_in_changes_between_members_as_percent_of_their_mean_size": 13.3}, "PBEsol against r²SCAN+rVV10": {"on_each_member's_sign": {"agree": 4, "disagree": 0}, "on_each_pair's_order": {"agree": 6, "disagree": 0}, "mean_difference": 1.15, "mean_absolute_difference_as_percent_of_the_mean_size": 5.5, "mean_absolute_difference_in_changes_between_members_as_percent_of_their_mean_size": 31.1}, "LDA against r²SCAN+rVV10": {"on_each_member's_sign": {"agree": 4, "disagree": 0}, "on_each_pair's_order": {"agree": 6, "disagree": 0}, "mean_difference": -0.05, "mean_absolute_difference_as_percent_of_the_mean_size": 0.7, "mean_absolute_difference_in_changes_between_members_as_percent_of_their_mean_size": 26.7}}}, {"quantity": "the polar phase's e33, in C/m²", "methods_and_checks": ["DFT, for one domain at 0 K, from structures that the learned potential PET-MAD proposed. Each functional has its own relaxations. Signs are for an axis along the polarisation, as counted from the fluorite structure. This quantity wasn't checked against measurements in HfO2 or ZrO2."], "members": [{"member": "(001)", "r²SCAN+rVV10": -0.82, "r²SCAN": -0.65, "PBEsol": -0.75, "LDA": -0.92}, {"member": "(111)", "r²SCAN+rVV10": -1.75, "r²SCAN": -1.55, "PBEsol": -1.67, "LDA": -1.88}, {"member": "(011)", "r²SCAN+rVV10": -1.45, "r²SCAN": -1.24, "PBEsol": -1.37, "LDA": -1.59}, {"member": "(101)", "r²SCAN+rVV10": -1.66, "r²SCAN": -1.51, "PBEsol": -1.59, "LDA": -1.76}], "agreement": {"margin": 0.015, "all methods": {"on_each_member's_sign": {"agree": 4, "disagree": 0}, "on_each_pair's_order": {"agree": 6, "disagree": 0}}, "r²SCAN against r²SCAN+rVV10": {"on_each_member's_sign": {"agree": 4, "disagree": 0}, "on_each_pair's_order": {"agree": 6, "disagree": 0}, "mean_difference": 0.182, "mean_absolute_difference_as_percent_of_the_mean_size": 12.9, "mean_absolute_difference_in_changes_between_members_as_percent_of_their_mean_size": 7.0}, "PBEsol against r²SCAN+rVV10": {"on_each_member's_sign": {"agree": 4, "disagree": 0}, "on_each_pair's_order": {"agree": 6, "disagree": 0}, "mean_difference": 0.075, "mean_absolute_difference_as_percent_of_the_mean_size": 5.3, "mean_absolute_difference_in_changes_between_members_as_percent_of_their_mean_size": 1.3}, "LDA against r²SCAN+rVV10": {"on_each_member's_sign": {"agree": 4, "disagree": 0}, "on_each_pair's_order": {"agree": 6, "disagree": 0}, "mean_difference": -0.118, "mean_absolute_difference_as_percent_of_the_mean_size": 8.3, "mean_absolute_difference_in_changes_between_members_as_percent_of_their_mean_size": 5.0}}}, {"quantity": "the polar phase's d33 with its plane clamped, in pm/V", "methods_and_checks": ["DFT, for one domain at 0 K, from structures that the learned potential PET-MAD proposed. Each functional has its own relaxations. Signs are for an axis along the polarisation, as counted from the fluorite structure. This quantity wasn't checked against measurements in HfO2 or ZrO2."], "members": [{"member": "(001)", "r²SCAN+rVV10": -1.87, "r²SCAN": -1.47, "PBEsol": -1.77, "LDA": -2.09}, {"member": "(111)", "r²SCAN+rVV10": -2.49, "r²SCAN": -2.71, "PBEsol": -2.52, "LDA": -2.19}, {"member": "(011)", "r²SCAN+rVV10": -0.64, "r²SCAN": -0.39, "PBEsol": -0.43, "LDA": -0.64}, {"member": "(101)", "r²SCAN+rVV10": -4.83, "r²SCAN": -5.6, "PBEsol": -4.99, "LDA": -4.19}], "agreement": {"margin": 0.05, "all methods": {"on_each_member's_sign": {"agree": 4, "disagree": 0}, "on_each_pair's_order": {"agree": 6, "disagree": 0}}, "r²SCAN against r²SCAN+rVV10": {"on_each_member's_sign": {"agree": 4, "disagree": 0}, "on_each_pair's_order": {"agree": 6, "disagree": 0}, "mean_difference": -0.085, "mean_absolute_difference_as_percent_of_the_mean_size": 16.7, "mean_absolute_difference_in_changes_between_members_as_percent_of_their_mean_size": 30.2}, "PBEsol against r²SCAN+rVV10": {"on_each_member's_sign": {"agree": 4, "disagree": 0}, "on_each_pair's_order": {"agree": 6, "disagree": 0}, "mean_difference": 0.03, "mean_absolute_difference_as_percent_of_the_mean_size": 5.1, "mean_absolute_difference_in_changes_between_members_as_percent_of_their_mean_size": 9.4}, "LDA against r²SCAN+rVV10": {"on_each_member's_sign": {"agree": 4, "disagree": 0}, "on_each_pair's_order": {"agree": 6, "disagree": 0}, "mean_difference": 0.18, "mean_absolute_difference_as_percent_of_the_mean_size": 11.8, "mean_absolute_difference_in_changes_between_members_as_percent_of_their_mean_size": 21.8}}}, {"quantity": "the monoclinic phase's static permittivity normal to the film, with its long axis (when stress-free) at about 45° to the film's normal, its twofold axis in the film's plane and the normal within its acute angle", "methods_and_checks": ["DFT, for one domain at 0 K, from structures that the learned potential PET-MAD proposed. Each functional has its own relaxations. Against measurements, the static permittivity of stress-free cells in r²SCAN+rVV10 had errors of −31 to +145% (8 values) in HfO2 and its alloys and −11 to +27% (6 values) in ZrO2 and its alloys."], "members": [{"member": "(011)", "r²SCAN+rVV10": 16.9, "r²SCAN": 17.3, "PBEsol": 17.9, "LDA": 17.1}, {"member": "(101)", "note": "In every method the monoclinic cell lies 31 to 33% of the way from the pure phase to the tetragonal phase, so its permittivity can be far from an undistorted one's.", "r²SCAN+rVV10": 21.6, "r²SCAN": 22.4, "PBEsol": 22.1, "LDA": 20.4}], "agreement": {"margin": 0.2, "all methods": {"on_each_member's_sign": {"agree": 2, "disagree": 0}, "on_each_pair's_order": {"agree": 1, "disagree": 0}}, "r²SCAN against r²SCAN+rVV10": {"on_each_member's_sign": {"agree": 2, "disagree": 0}, "on_each_pair's_order": {"agree": 1, "disagree": 0}, "mean_difference": 0.6, "mean_absolute_difference_as_percent_of_the_mean_size": 3.1, "mean_absolute_difference_in_changes_between_members_as_percent_of_their_mean_size": 8.5}, "PBEsol against r²SCAN+rVV10": {"on_each_member's_sign": {"agree": 2, "disagree": 0}, "on_each_pair's_order": {"agree": 1, "disagree": 0}, "mean_difference": 0.75, "mean_absolute_difference_as_percent_of_the_mean_size": 3.9, "mean_absolute_difference_in_changes_between_members_as_percent_of_their_mean_size": 10.6}, "LDA against r²SCAN+rVV10": {"on_each_member's_sign": {"agree": 2, "disagree": 0}, "on_each_pair's_order": {"agree": 1, "disagree": 0}, "mean_difference": -0.5, "mean_absolute_difference_as_percent_of_the_mean_size": 3.6, "mean_absolute_difference_in_changes_between_members_as_percent_of_their_mean_size": 29.8}}}]}